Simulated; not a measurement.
{"material": "amorphous Si₈₁N₁₂O₇ at 2.475 g/cm³", "nominal_atomic_percent": {"N": 12.0, "O": 7.0, "Si": 81.0}, "how_its_cells_were_made": "Learned potentials (NEPs) cooled 6 melts of about 100 atoms (starting temperature 2700 to 2900 K) at 4.7 to 5.1 K/ps, at the stated density. Of several coolings of each, the amorphous one of lowest energy was annealed by the learned potential PET-MAD. The amorphous ones were 5 from NEP89 and 1 from the NEP fitted to PBEsol. VASP, in r²SCAN+rVV10 without spin, then relaxed each glass's atoms at 0 K. Springs hindered gas molecules from forming while it was hot. The density is an input. So fast a quench leaves far more dangling bonds than a real film has, and the composition may really crystallise or unmix.", "cell": "Number 2 of 6. One cell's values scatter about the glass's.", "atoms_in_the_cell": {"N": 12, "O": 7, "Si": 81}, "structure": {"method": "A learned potential's quench, last relaxed in r²SCAN+rVV10 by our DFT code.", "cubic_cell_side_angstrom": 11.968, "positions_angstrom": {"N": [[1.48, 3.89, 5.35], [3.88, 5.29, 6.41], [6.65, 6.21, 6.23], [6.86, 4.01, 1.3], [3.34, 2.53, 6.9], [4.8, 4.62, 11.56], [5.49, 5.43, 8.85], [7.12, 3.45, 10.54], [6.01, 3.51, 6.95], [9.39, 4.49, 0.09], [4.65, 2.81, 9.31], [5.57, 0.79, 7.56]], "O": [[11.01, 0.52, 3.41], [2.05, 9.33, 1.29], [1.67, 7.92, 3.5], [9.85, 10.19, 2.85], [0.44, 10.21, 3.15], [11.38, 11.39, 1.05], [11.77, 8.1, 1.63]], "Si": [[4.92, 5.85, 2.79], [5.32, 11.75, 9.07], [0.99, 8.87, 2.39], [10.83, 1.86, 6.09], [10.29, 4.71, 10.58], [7.54, 8.22, 0.28], [6.03, 0.83, 4.23], [7.89, 9.37, 5.09], [4.77, 1.33, 0.33], [5.02, 7.08, 9.24], [7.98, 3.51, 0.11], [7.68, 3.07, 7.29], [1.34, 1.98, 1.45], [10.5, 0.48, 0.11], [3.38, 10.31, 1.34], [9.7, 11.1, 10.35], [0.54, 9.99, 6.37], [0.37, 1.89, 11.35], [7.9, 2.25, 9.47], [0.7, 4.2, 10.7], [1.16, 6.98, 4.77], [1.85, 5.64, 0.26], [11.21, 8.09, 5.52], [3.22, 6.89, 5.95], [1.6, 0.5, 9.91], [8.14, 0.99, 3.32], [8.53, 6.92, 2.07], [10.25, 2.47, 9.49], [5.07, 10.71, 4.91], [5.52, 4.13, 10.06], [6.6, 0.11, 6.35], [8.3, 10.64, 3.22], [5.28, 7.89, 11.39], [8.52, 1.41, 1.04], [0.95, 4.7, 8.38], [11.83, 6.81, 0.58], [7.12, 5.12, 2.61], [10.16, 5.38, 1.39], [6.82, 10.02, 1.58], [10.82, 11.62, 6.82], [2.32, 10.22, 9.96], [4.56, 7.64, 4.14], [3.95, 1.39, 10.11], [3.82, 10.24, 8.05], [6.2, 7.87, 5.74], [9.86, 7.23, 7.31], [4.89, 2.39, 7.64], [0.78, 4.84, 4.05], [5.53, 5.16, 7.08], [3.18, 0.62, 1.88], [9.23, 7.63, 4.27], [8.34, 5.92, 5.79], [8.54, 4.2, 4.28], [1.85, 4.17, 2.06], [8.32, 8.88, 8.3], [4.37, 10.08, 11.19], [2.9, 10.9, 6.0], [10.99, 3.58, 7.6], [7.47, 11.96, 10.05], [11.28, 0.3, 8.99], [10.65, 4.09, 3.27], [1.06, 8.87, 8.43], [8.6, 10.74, 6.86], [2.6, 4.11, 6.67], [9.14, 4.9, 7.97], [4.21, 6.08, 0.41], [4.9, 9.57, 2.91], [11.16, 11.08, 2.62], [9.12, 8.8, 10.54], [5.93, 8.71, 7.87], [10.71, 7.06, 10.54], [11.86, 6.88, 8.57], [3.17, 7.96, 8.03], [5.22, 3.53, 0.92], [8.66, 2.14, 5.32], [11.76, 1.99, 3.1], [0.88, 2.24, 5.1], [6.72, 0.03, 0.31], [2.81, 1.26, 5.78], [3.95, 3.82, 2.87], [3.98, 1.71, 3.82]]}}, "density": {"method": "It's an input.", "g_per_cm3": 2.48}, "pressure": {"method": "The static pressure at that density, in r²SCAN+rVV10 by our DFT code.", "known_error": "It was within 1.5 GPa of VASP's in 19 films. It depends on the quench, and isn't a prediction of a deposited film's stress.", "gpa": 1.1}, "thermal_conductivity": {"method": "Calculated by the harmonic theory of Allen and Feldman, in r²SCAN+rVV10 without spin, by our plane-wave PAW DFT code. That relaxed the cell's atoms again at its volume, to 0.003 eV/Å, and found its force constants by perturbation theory, at 500 eV and the k-point (¼, ¼, ¼). They were interpolated to 4×4×4 wavevectors, with the long-ranged forces of the Born charges. A mode's diffusivity sums its couplings to the others by the heat flux, and we gave that sum's delta function a Gaussian's standard deviation of 1.2 meV, which is four spacings of the lower half of the modes. The modes have Bose–Einstein statistics, and the structure is frozen at every temperature. Anharmonicity, the long free paths of sound waves, any electrons' heat and a film's interfaces are left out.", "known_error": "It failed its check, and can read far too low. For 17 films of silicon nitride, silicon and carbon at room temperature, it gave a median 0.7 of the measured value, and 0.4 to 1.0 for eight in ten. It told them apart no better than one constant does. Hydrogenated silicon came out at a third of the measured value, and a bulk diamond-like carbon at under a tenth. Three carbon films read 0.8 to 1.5 at room temperature, and 0.4 to 0.9 at 100 K.", "cautions": ["Some of these results are doubtful; see the notes after them."], "at_300_k_w_per_m_k": 0.744, "along_x_y_and_z_at_300_k_w_per_m_k": [0.779, 0.749, 0.704], "by_temperature_w_per_m_k": {"100 K": 0.422, "150 K": 0.569, "200 K": 0.657, "250 K": 0.71, "300 K": 0.744, "400 K": 0.782, "500 K": 0.802, "600 K": 0.813}, "notes_on_the_results": {"cautions": ["In this cell, halving or doubling the Gaussian changes the value at 100 K by 11%."]}}, "dielectric_response": {"method": "Perturbation theory in r²SCAN+rVV10 by our DFT code, on a shifted 2×2×2 mesh, with the ions' part from the harmonic modes at Γ. One soft mode can dominate that part in a cell.", "known_error": "These weren't checked against measurements, and defect levels in a quenched cell's gap can inflate them. In 16 cells the electronic constant was a median 7% above that of a method in VASP, and the static one 11%.", "electronic_dielectric_constant": 16.4, "static_dielectric_constant": 19.6, "mean_born_charges_e": {"N": -3.44, "O": -2.54, "Si": 0.73}}, "run_times": ["r²SCAN+rVV10 relaxation, perturbation theory with a field and Allen–Feldman sums in our DFT code (100 atoms): 1,042 s on 16 vCPUs (AMD EPYC)."]}